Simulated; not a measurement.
{"material": "amorphous SiO₂/largely crystalline HfO₂ with an oxide layer of 75% Ba and 25% Eu", "family": "dipole layers between amorphous silica and largely crystalline hafnia", "design": {"dopant": "Eu", "codopant": "Ba", "share": 75}, "added_cations_1e14_per_cm2": {"Ba": 5.44, "Eu": 1.81}, "method": "Learned potentials made this structure. NEP89 quenched the two films, and PET-MAD relaxed them, and then, with every mass set to 25 u, melted the middle of the stack at 5000 K, held it at 3200 K for 4.5 ps, cooled it to 1400 K in 9 ps and then to 100 K, and relaxed it. r²SCAN in VASP at 420 eV (PAW, Γ point, dipole correction) then relaxed it for up to 12 steps, towards 0.12 eV/Å. Atoms tagged 0 stayed where the potentials put them, and those tagged 2 moved as one body. A threshold shift is the vacuum step of a blank, which is the same stack with a layer of HfO₂, less this stack's. The learned potential is poor for open 4f shells, so it melted Y in place of Eu, and only the DFT relaxation tells the two apart. There Eu is trivalent, with its 4f electrons held in the core, so their levels are left out of the gap. Our DFT code has no PAW file of Eu, Gd or Yb with 4f in the core, so VASP calculated these cells. The undoped ones are our DFT code's.", "check_against_measurements": "This method missed its check: for six elements, differences between mean shifts were 0.32 V off, where 0.25 was allowed and predicting no change gives 0.44. That supports a large change's direction, and not its size. The other quantities are unchecked. No measured shift was compared for Ba. No measured shift was compared for Eu.", "limits": "There is no silicon channel, gate metal or fixed charge, and the layer was put at the interface by hand. The potentials have no explicit long-range electrostatics. PET-MAD's energies favour large dipoles more than r²SCAN's do, so it probably exaggerates differences between layers. The slab's free faces can set its gap. The melt's height is fixed by an assumed volume for each oxide, which the added thickness mostly repeats.", "note": "This is one small glass. Its step scatters from glass to glass by 0.6 to 1.2 V, depending on the layer, so only the mean of many is a prediction. A state's shares are of its weight inside VASP's PAW spheres, and another division would give other shares.", "zero_of_the_shifts": "The blank only adds HfO₂ to HfO₂, which should shift nothing, yet its vacuum step lies 0.26 ± 0.05 V from that of the stack with no layer, for an unknown cause. So the zero of these shifts is unsure by about that much, and those from the blank were mostly more negative than the measured ones.", "threshold_shift_of_all_cells_V": {"mean": -1.198, "standard_error": 0.086, "cells": 127, "mean_from_the_stack_with_no_layer": -0.934}, "r2SCAN": {"vacuum_step_hafnia_less_silica_eV": -0.782, "slab_gap_eV": 4.215, "highest_filled_state_shares": {"Si": 0.01, "O": 0.94, "Hf": 0.04, "Ba": 0.01, "Eu": 0.0}, "lowest_empty_state_shares": {"Si": 0.17, "O": 0.39, "Hf": 0.12, "Ba": 0.13, "Eu": 0.2}, "threshold_shift_V": -1.05, "largest_force_left_eV_per_angstrom": 0.226, "dopants": {"Ba": {"effective_coordination_number": 5.62, "oxygen_bond_angstrom": 2.711, "share_of_its_oxygens_on_Si": 0.67, "share_of_its_oxygens_on_Hf": 0.46}, "Eu": {"effective_coordination_number": 4.9, "oxygen_bond_angstrom": 2.283, "share_of_its_oxygens_on_Si": 0.78, "share_of_its_oxygens_on_Hf": 0.22}}, "Si_O_Si_bridges": 39, "oxygens_on_one_Si": 18, "O_O_bonds": 0}, "structure_from_the_learned_potentials": {"cell_angstrom": [10.5, 10.5, 30.0], "elements": "Si O O O O Si O Si O O O O O O O O Si O O O O Si Si O Si Si Si Si O O O O O O O O O Si O O O Si Si O O O Si O Si Si Si Si O O Si O O O O O O O Si Si O O Si Si O Si O O Hf O O O Hf O O Hf O Hf Hf Hf O O O Hf Hf Hf O O O O O O O O O O O Hf O Hf Hf O O O Hf Hf O Hf O Hf O O O O O Hf Hf O O O O O Hf O O O O Hf Hf O Hf O O O O O O O Hf Hf O O Ba O O Ba O Eu Ba O O Ba Ba Ba O O Eu", "tags": "11111001100110100000000001110111011111111100100110011011011010110000000121211111112121121212121212212222112111111121222221222111221221112222122211111111111111111", "positions_angstrom": [[1.32, 10.096, 11.808], [5.386, 3.657, 10.989], [8.829, 7.173, 12.214], [2.8, 9.783, 12.419], [4.107, 0.226, 10.466], [8.188, 0.898, 6.996], [1.486, 5.811, 5.347], [4.076, 0.295, 12.08], [3.27, 7.522, 15.038], [5.612, 6.841, 7.344], [10.018, 4.666, 8.606], [8.045, 3.37, 10.21], [8.906, 1.63, 11.975], [2.063, 1.444, 7.967], [8.741, 9.241, 10.577], [3.98, 1.221, 6.018], [5.26, 0.381, 6.589], [0.76, 6.857, 7.662], [5.217, 0.581, 8.19], [10.128, 4.132, 6.1], [8.543, 2.496, 7.323], [6.962, 6.324, 8.142], [1.515, 7.2, 6.256], [6.756, 0.891, 6.184], [4.861, 9.972, 9.298], [1.851, 7.452, 15.816], [9.389, 2.528, 10.592], [6.896, 2.445, 16.457], [9.312, 0.175, 6.022], [0.03, 3.261, 11.576], [6.775, 6.95, 13.984], [1.251, 8.896, 16.54], [3.102, 7.544, 6.47], [0.348, 8.821, 12.045], [6.033, 2.594, 13.282], [5.361, 10.143, 12.761], [6.245, 9.374, 9.93], [10.315, 2.136, 12.813], [1.469, 10.43, 10.235], [10.216, 1.663, 9.476], [6.533, 5.483, 9.477], [4.799, 3.202, 12.47], [1.259, 4.335, 6.06], [4.125, 8.691, 8.605], [1.424, 5.749, 9.975], [7.865, 5.227, 7.277], [2.407, 1.551, 6.337], [8.95, 5.364, 14.055], [7.891, 6.117, 13.16], [0.943, 5.465, 8.484], [9.067, 4.085, 7.355], [7.735, 9.165, 9.31], [8.216, 3.122, 17.147], [0.387, 9.993, 7.886], [9.183, 8.75, 12.064], [3.753, 1.852, 12.445], [1.448, 0.438, 5.641], [8.601, 9.587, 13.296], [3.93, 4.24, 13.349], [7.754, 7.709, 8.575], [0.821, 0.875, 12.652], [8.077, 10.421, 8.341], [6.806, 4.403, 10.657], [1.817, 9.414, 18.039], [0.643, 8.482, 5.704], [5.111, 9.277, 6.265], [0.287, 9.986, 6.263], [4.492, 8.036, 7.148], [2.027, 2.975, 5.603], [0.948, 0.635, 8.887], [1.867, 4.512, 7.564], [0.6, 6.954, 14.926], [8.538, 9.71, 23.114], [6.34, 1.725, 17.849], [4.658, 9.703, 24.601], [6.762, 9.419, 17.325], [10.183, 0.816, 20.488], [5.699, 3.464, 16.015], [8.691, 0.869, 18.984], [2.367, 6.202, 19.048], [3.405, 9.529, 17.821], [7.867, 6.225, 19.164], [0.704, 0.949, 24.211], [4.724, 8.056, 20.413], [7.423, 0.961, 22.831], [9.009, 4.465, 19.067], [5.743, 10.086, 19.681], [5.955, 0.956, 24.225], [5.042, 0.083, 17.446], [3.295, 6.194, 23.12], [3.621, 9.689, 21.015], [1.849, 9.696, 24.639], [9.11, 8.05, 18.906], [4.658, 6.198, 24.602], [6.012, 2.485, 20.48], [1.85, 6.194, 24.639], [7.752, 6.296, 17.212], [7.103, 6.21, 24.653], [1.853, 2.695, 24.638], [10.314, 2.647, 14.287], [4.708, 4.454, 22.637], [0.706, 7.947, 24.216], [4.704, 0.951, 22.639], [0.705, 4.446, 24.215], [2.312, 2.797, 18.691], [1.038, 0.299, 18.44], [4.661, 2.706, 24.594], [1.48, 8.15, 19.057], [7.656, 2.822, 19.239], [10.392, 8.001, 20.564], [0.808, 2.489, 20.155], [4.565, 0.994, 20.544], [1.122, 4.535, 18.799], [10.369, 4.42, 20.497], [9.951, 0.961, 22.628], [2.048, 6.353, 17.038], [9.955, 7.955, 22.632], [4.708, 7.946, 22.642], [9.908, 9.71, 24.586], [5.954, 4.456, 24.227], [8.541, 6.21, 23.12], [8.935, 6.222, 20.98], [7.426, 7.958, 22.834], [7.104, 2.707, 24.647], [7.1, 9.708, 24.644], [8.657, 9.69, 20.994], [4.808, 4.278, 20.509], [6.644, 7.703, 19.93], [2.177, 0.946, 22.823], [9.909, 6.204, 24.593], [8.834, 2.703, 20.954], [8.539, 2.711, 23.116], [3.294, 9.697, 23.122], [0.72, 9.747, 20.952], [7.637, 9.5, 19.186], [4.151, 7.201, 18.749], [9.952, 4.458, 22.631], [2.181, 7.945, 22.83], [7.425, 4.463, 22.836], [2.177, 4.446, 22.825], [3.45, 2.748, 20.975], [9.911, 2.706, 24.588], [5.956, 7.954, 24.229], [3.293, 2.698, 23.117], [6.448, 4.753, 19.421], [4.587, 0.77, 15.69], [5.201, 6.084, 16.633], [0.973, 6.224, 20.635], [7.18, 5.211, 11.994], [8.642, 8.045, 15.681], [3.647, 4.393, 18.858], [7.134, 0.795, 13.401], [10.123, 1.131, 16.415], [3.784, 6.163, 20.972], [2.12, 2.761, 16.71], [4.552, 7.477, 12.926], [0.732, 5.757, 12.338], [10.169, 4.788, 16.295], [7.52, 1.343, 15.426], [3.839, 1.423, 18.72], [3.836, 2.655, 15.221]]}, "structure_after_r2SCAN": {"cell_angstrom": [10.5, 10.5, 30.0], "elements": "Si O O O O Si O Si O O O O O O O O Si O O O O Si Si O Si Si Si Si O O O O O O O O O Si O O O Si Si O O O Si O Si Si Si Si O O Si O O O O O O O Si Si O O Si Si O Si O O Hf O O O Hf O O Hf O Hf Hf Hf O O O Hf Hf Hf O O O O O O O O O O O Hf O Hf Hf O O O Hf Hf O Hf O Hf O O O O O Hf Hf O O O O O Hf O O O O Hf Hf O Hf O O O O O O O Hf Hf O O Ba O O Ba O Eu Ba O O Ba Ba Ba O O Eu", "tags": "11111001100110100000000001110111011111111100100110011011011010110000000121211111112121121212121212212222112111111121222221222111221221112222122211111111111111111", "positions_angstrom": [[1.397, 10.001, 11.767], [5.513, 3.537, 10.886], [9.004, 6.976, 11.885], [2.859, 9.681, 12.394], [4.115, 0.215, 10.462], [8.188, 0.898, 6.996], [1.486, 5.811, 5.347], [4.154, 0.151, 12.078], [4.027, 7.369, 14.752], [5.612, 6.841, 7.344], [10.018, 4.666, 8.606], [8.147, 3.291, 10.155], [9.055, 1.624, 12.025], [2.063, 1.444, 7.967], [8.812, 9.224, 10.501], [3.98, 1.221, 6.018], [5.26, 0.381, 6.589], [0.76, 6.857, 7.662], [5.217, 0.581, 8.19], [10.128, 4.132, 6.1], [8.543, 2.496, 7.323], [6.962, 6.324, 8.142], [1.515, 7.2, 6.256], [6.756, 0.891, 6.184], [4.861, 9.972, 9.298], [2.658, 7.238, 15.578], [9.47, 2.459, 10.602], [7.838, 2.278, 16.227], [9.312, 0.175, 6.022], [0.208, 3.16, 11.474], [7.209, 6.779, 13.918], [2.103, 8.675, 16.308], [3.102, 7.544, 6.47], [0.481, 8.678, 11.902], [6.271, 2.366, 13.116], [5.43, 9.909, 12.654], [6.257, 9.362, 9.91], [10.521, 2.106, 12.784], [1.509, 10.442, 10.22], [10.208, 1.614, 9.423], [6.608, 5.47, 9.498], [5.016, 3.026, 12.37], [1.259, 4.335, 6.06], [4.125, 8.691, 8.605], [1.515, 5.742, 9.928], [7.865, 5.227, 7.277], [2.407, 1.551, 6.337], [9.452, 5.303, 13.801], [8.251, 5.959, 13.0], [0.943, 5.465, 8.484], [9.067, 4.085, 7.355], [7.75, 9.163, 9.292], [9.156, 2.905, 16.95], [0.387, 9.993, 7.886], [9.333, 8.562, 11.888], [3.924, 1.724, 12.482], [1.448, 0.438, 5.641], [8.769, 9.285, 13.19], [4.329, 4.11, 13.341], [7.754, 7.709, 8.575], [0.855, 0.712, 12.684], [8.077, 10.421, 8.341], [6.926, 4.312, 10.604], [2.764, 9.166, 17.772], [0.643, 8.482, 5.704], [5.111, 9.277, 6.265], [0.287, 9.986, 6.263], [4.492, 8.036, 7.148], [2.027, 2.975, 5.603], [0.948, 0.635, 8.887], [1.867, 4.512, 7.564], [1.362, 6.741, 14.745], [9.596, 9.411, 22.802], [7.29, 1.489, 17.581], [5.715, 9.404, 24.288], [7.744, 9.189, 17.044], [11.195, 0.509, 20.173], [6.654, 3.325, 15.823], [9.657, 0.596, 18.7], [3.348, 5.926, 18.752], [4.34, 9.318, 17.457], [8.836, 5.954, 18.894], [1.761, 0.65, 23.899], [5.727, 7.765, 20.125], [8.481, 0.662, 22.519], [10.0, 4.226, 18.792], [6.736, 9.835, 19.351], [7.013, 0.657, 23.912], [6.033, -0.165, 17.21], [4.353, 5.895, 22.808], [4.654, 9.4, 20.714], [2.906, 9.397, 24.326], [10.085, 7.768, 18.617], [5.715, 5.899, 24.29], [6.99, 2.199, 20.183], [2.908, 5.894, 24.326], [8.662, 6.047, 16.963], [8.161, 5.911, 24.34], [2.91, 2.396, 24.326], [10.88, 2.739, 14.172], [5.765, 4.155, 22.324], [1.764, 7.648, 23.903], [5.762, 0.652, 22.327], [1.762, 4.147, 23.902], [3.258, 2.51, 18.496], [1.963, 0.025, 18.232], [5.718, 2.407, 24.281], [2.477, 7.878, 18.775], [8.635, 2.555, 18.989], [11.398, 7.714, 20.263], [1.799, 2.215, 19.93], [5.563, 0.716, 20.251], [2.113, 4.252, 18.544], [11.359, 4.158, 20.21], [11.008, 0.662, 22.315], [2.943, 6.119, 16.767], [11.013, 7.656, 22.319], [5.766, 7.647, 22.33], [10.966, 9.411, 24.273], [7.012, 4.157, 23.914], [9.599, 5.911, 22.808], [9.955, 5.947, 20.685], [8.484, 7.659, 22.522], [8.161, 2.408, 24.334], [8.158, 9.408, 24.331], [9.679, 9.408, 20.686], [5.794, 3.992, 20.202], [7.639, 7.453, 19.652], [3.235, 0.647, 22.511], [10.967, 5.905, 24.281], [9.842, 2.431, 20.656], [9.597, 2.412, 22.803], [4.351, 9.398, 22.809], [1.72, 9.448, 20.663], [8.636, 9.225, 18.912], [5.107, 6.969, 18.462], [11.01, 4.159, 22.318], [3.239, 7.646, 22.518], [8.483, 4.164, 22.524], [3.235, 4.147, 22.513], [4.453, 2.453, 20.677], [10.969, 2.407, 24.275], [7.014, 7.654, 23.917], [4.351, 2.399, 22.804], [7.455, 4.484, 19.213], [5.698, 0.567, 15.411], [6.102, 5.961, 16.264], [1.986, 5.951, 20.34], [7.34, 5.039, 11.982], [9.465, 7.83, 15.41], [4.621, 4.103, 18.56], [7.274, 0.461, 13.482], [11.048, 0.894, 16.123], [4.812, 5.868, 20.664], [2.906, 2.398, 16.549], [5.075, 7.255, 12.599], [1.129, 5.583, 12.313], [11.005, 4.583, 16.125], [8.456, 1.26, 15.13], [4.815, 1.151, 18.433], [4.702, 2.523, 15.148]]}, "run_times": ["melt and quench of 2 cells with the learned potential PET-MAD, 64 runs (161 atoms): 1,944 to 5,264 s each on 4 vCPUs (AMD EPYC, Intel Xeon).", "r²SCAN relaxation in VASP, 128 runs (161 atoms): 1,142 to 6,429 s each on 16 vCPUs (AMD EPYC, Intel Xeon).", "HSE06 single point in VASP, 4 runs (161 atoms): 1,401 to 2,580 s each on 16 vCPUs (AMD EPYC)."]}